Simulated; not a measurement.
{"formula": "MoS2", "space_group": "R3m", "property": "a dopant's or impurity's charge states, levels and formation energy", "of": {"defect": "interstitial N"}, "series": ["Guests between the atoms in MoS2 (R3m)", "N between the atoms in different crystals"], "results": {"r²SCAN+rVV10": {"method": {"name": "r²SCAN+rVV10 supercell at one k-point, searched from several starting structures in PBEsol, corrected for its size, and set against HSE06's band edges, with the energies of the states that are stable or nearly so from a larger supercell of 96 atoms at four k-points", "program": "VASP 6.6.1 for the supercells and the alignment of the band edges, and our DFT code for the host's permittivities, gap in HSE06 and competing phases, with our own scripts for the search, the relaxations and the size correction", "known_error": "As it's run here, against 10 measured levels of interstitials (all in Si or Ge), this method was 0.08 eV off on average, or 7% of the gap (18% at worst), where guessing mid-gap is 27% off. Any that it didn't find in the gap (2) count as at its edge. That passed our mark. The tests of the method as it's run here weren't blind: the calculation, and our rules for which values count, were refined after results on those cases had been seen, though nothing was fitted to them. Formation energies were checked only for 8 interstitial 3d metals in Si, and were 0.43 eV (16%) from measured ones on average, and mostly too low.", "formation_energies": "They are VASP's, all raised by 0.13 eV, which is our DFT code's difference from it on single points at a charge of −1, each with its own elements. That is because VASP's PAW files here are lighter."}, "values": {"host_band_gap_in_HSE06_eV": 1.43, "stable_charges": [0, -1], "transition_levels": [{"charges": "0/-1", "above_valence_band_eV": 0.67, "below_conduction_band_eV": 0.76}], "formation_energy_with_fermi_level_at_valence_band_top_eV": {"+1": 3.73, "0": 3.73, "-1": 4.39}, "formation_energy_with_fermi_level_in_mid_gap_eV": 3.68, "growth_for_these_energies": {"favours_the_defect": "most", "chemical_potentials_from_elements_at_0_K_eV": {"N": -1.03}, "in_equilibrium_with": ["N₂ gas at 1000 K and 1 bar"]}, "unpaired_electrons": {"0": 1, "-1": 0}, "capture_of_a_carrier": {"check_of_the_relaxation_energy": {"method": "r²SCAN+rVV10 in VASP, on its own structures, corrected for each cell's size", "in_the_first_supercell_at_one_k_point_eV": 0.05, "in_96_atoms_with_four_k_points_eV": 0.05}, "charge_before": 0, "captures": "electron", "zero_phonon_line_eV": 0.76, "relaxation_energy_eV": 0.05, "mean_phonon_energy_meV": null, "huang_rhys_factor": null, "classical_barrier_to_nonradiative_capture_eV": null, "emission_peak_if_radiative_eV": 0.71, "emission_width_at_300_K_eV": 0.12}}, "bader_charges": {"method": "Bader's partition of r²SCAN+rVV10's density in our DFT code, on VASP's structures and spins, in units of e. They are usually much smaller than formal charges.", "by_the_cell's_charge": {"0": {"guest": -1.4, "nearest_neighbours": [{"element": "S", "count": 1, "mean_charge": 0.5, "in_the_perfect_crystal": -0.66}]}, "−1": {"guest": -1.36, "nearest_neighbours": [{"element": "S", "count": 1, "mean_charge": 0.25, "in_the_perfect_crystal": -0.66}]}}}, "second_code": {"method": "Our DFT code repeated the stable states in r²SCAN+rVV10 as single points on VASP's structures and spins, with its own PAW files and its own energies of the elements. It then searched each for a lower electronic state, with the spin free and the atoms held. The structures, the band edges, any change in a larger supercell and any hydrogen-like estimate are taken from the first calculation, so those aren't checked.", "levels_above_valence_band": {"(0/−1)": {"VASP_eV": 0.67, "dft_eV": 0.65, "difference_as_percent_of_the_gap": -1.5}}, "formation_energy_from_the_elements_in_mid_gap": {"VASP_eV": 2.52, "dft_eV": 2.65, "difference_as_percent": 5.3}, "search_by_charge": {"0": "It found no state more than 0.05 eV lower.", "−1": "It found no state more than 0.05 eV lower."}}, "g0w0": {"method": "Our DFT code ran G₀W₀ from r²SCAN, without spin–orbit coupling, on the host's own cell, with a k-mesh of 9×9×4, and on the defect's closed shells, with the supercell's 48 sites and one k-point. A closed shell's quasiparticle gives the level with the atoms held, and our own code corrects that for the cell's size, taking its charge as a point. It also adds the change that treating the layers as dielectric slabs makes to r²SCAN+rVV10's level in that cell. VASP's energy of the relaxation that follows is added where an electron leaves, and subtracted where one arrives. A level that takes several electrons at once is the mean of its steps. These levels weren't converged in the cell's size or checked against measurements, and a d or f level can depend strongly on the functional from which G₀W₀ starts.", "host's_gap_eV": 1.37, "levels": {"(0/−1)": {"r²SCAN+rVV10's_level_as_percent_of_HSE06's_gap": 47, "G₀W₀'s_level_above_its_valence_band_eV": 0.69, "as_percent_of_its_gap": 50, "steps": [{"from_charge": -1, "to_charge": 0, "G₀W₀'s_level_with_the_atoms_held_eV": 0.61, "r²SCAN+rVV10's_relaxation_energy_eV": 0.07, "change_in_a_larger_supercell_eV": 0.01}]}}}}, "HSE06": {"method": {"name": "HSE06 supercell at one k-point, with the atoms relaxed from where r²SCAN+rVV10 left them after a search in PBEsol, and corrected for its size, with r²SCAN+rVV10's changes of energy in a larger supercell of 96 atoms at four k-points", "program": "Our DFT code, after the semilocal runs in VASP 6.6.1, with our own scripts for the search, the relaxations and the size correction", "known_error": "As it's run here, against 9 measured levels of interstitials (all in Si or Ge), this method was 0.13 eV off on average, or 12% of the gap (28% at worst), where guessing mid-gap is 26% off. Any that it didn't find in the gap (2) count as at its edge. That missed our pass mark, since it lacked over a fifth of the levels. It gave no value for 1 more. The tests of the method as it's run here weren't blind: the calculation, and our rules for which values count, were refined after results on those cases had been seen, though nothing was fitted to them."}, "values": {"host_band_gap_eV": 1.3, "stable_charges": [0, -1], "transition_levels": [{"charges": "0/-1", "above_valence_band_eV": 0.64, "below_conduction_band_eV": 0.66}], "capture_of_a_carrier": {"check_of_the_relaxation_energy": {"method": "r²SCAN+rVV10 in VASP, on its own structures, corrected for each cell's size", "in_the_first_supercell_at_one_k_point_eV": 0.05, "in_96_atoms_with_four_k_points_eV": 0.05}, "charge_before": 0, "captures": "electron", "zero_phonon_line_eV": 0.66, "relaxation_energy_eV": 0.06, "mean_phonon_energy_meV": null, "huang_rhys_factor": null, "classical_barrier_to_nonradiative_capture_eV": null, "emission_peak_if_radiative_eV": 0.6, "emission_width_at_300_K_eV": 0.13}}}, "DD-RSH-CAM": {"method": {"name": "DD-RSH-CAM supercell at one k-point, with the atoms relaxed from where r²SCAN+rVV10 left them after a search in PBEsol, and corrected for its size, with r²SCAN+rVV10's changes of energy in a larger supercell of 96 atoms at four k-points", "program": "Our DFT code, after the semilocal runs in VASP 6.6.1, with our own scripts for the search, the relaxations and the size correction", "known_error": "As it's run here, against 9 measured levels of interstitials (all in Si or Ge), this method was 0.23 eV off on average, or 20% of the gap (54% at worst), and mostly too high, where guessing mid-gap is 26% off. Any that it didn't find in the gap (2) count as at its edge. That missed our pass mark, since it lacked over a fifth of the levels. It gave no value for 1 more. The tests of the method as it's run here weren't blind: the calculation, and our rules for which values count, were refined after results on those cases had been seen, though nothing was fitted to them."}, "values": {"host_band_gap_eV": 1.32, "stable_charges": [0, -1], "transition_levels": [{"charges": "0/-1", "above_valence_band_eV": 0.63, "below_conduction_band_eV": 0.69}], "capture_of_a_carrier": {"check_of_the_relaxation_energy": {"method": "r²SCAN+rVV10 in VASP, on its own structures, corrected for each cell's size", "in_the_first_supercell_at_one_k_point_eV": 0.05, "in_96_atoms_with_four_k_points_eV": 0.05}, "charge_before": 0, "captures": "electron", "zero_phonon_line_eV": 0.69, "relaxation_energy_eV": 0.05, "mean_phonon_energy_meV": null, "huang_rhys_factor": null, "classical_barrier_to_nonradiative_capture_eV": null, "emission_peak_if_radiative_eV": 0.64, "emission_width_at_300_K_eV": 0.12}}}}, "agreement": "The functionals r²SCAN+rVV10, HSE06 and DD-RSH-CAM agree that this defect can turn negative (an acceptor level), and that it is stable at a charge of 0 and −1. A level counts here however deep it is, and needn't dope the crystal. The one level that can be compared is (0/−1): r²SCAN+rVV10, HSE06 and DD-RSH-CAM put it 47%, 49% and 48% of the way up their gaps, and differ by 2% of the gap. These results aren't independent: the hybrids start from r²SCAN+rVV10's structures and spins, or from each other's, and try no other charge, and r²SCAN+rVV10 takes HSE06's band edges.", "formation_energy_from_the_elements_in_mid_gap": {"about": "The guest comes from its element at 0 K, and any atom that it replaces returns to its own, so no compound limits their chemical potentials. The Fermi level is in the middle of HSE06's gap, and each method has its own lowest charge there. The elements have r²SCAN's structures and magnetic orders in each method, but for weak moments and moves worth under 0.05 eV, and any change that r²SCAN found in a larger supercell is added in each. Unless it's noted otherwise, the r²SCAN and rev-vdW-DF2 values are VASP's, shifted by our DFT code's difference from it on single points in r²SCAN. The HSE06 value comes from the same code and supercells as its levels, with no dispersion forces. The rev-vdW-DF2 value comes from single points in VASP on r²SCAN's structures and spins, at each charge within 0.5 eV of the lowest in r²SCAN. HSE06's and rev-vdW-DF2's formation energies haven't been checked against measurements.", "r²SCAN+rVV10": {"program": "VASP, shifted towards our DFT code", "charge": -1, "energy_eV": 2.65}, "HSE06": {"program": "our DFT code", "charge": -1, "energy_eV": 3.23, "by_charge_with_fermi_level_at_valence_band_top_eV": {"0": 3.24, "−1": 3.88}}, "rev-vdW-DF2": {"program": "VASP, shifted towards our DFT code", "charge": -1, "energy_eV": 2.4}, "agreement": {"on_the_sign": "they agree", "spread_eV": 0.83, "spread_as_percent_of_the_mean_size": 30}}, "explaining_quantities": {"about": "These are for the first supercell, and the charges that came out stable, except those whose energy is only an estimate. Each functional relaxes from the last one's structure, and stops once it's predicted to gain under 8 meV more (16 in r²SCAN, after its first step), so distances may be a few hundredths of an Å off its own minimum, or still the last one's. One k-point can split bonds that should be equal, by as much as 6% for a soft centre in a narrow gap, and so a splitting of that size doesn't show a real distortion. A guest's move off its site may be false too. Orbitals are Kohn–Sham ones at the supercell's one k-point, which misses the band edges, and count from that functional's own valence-band top with no correction for the cell's charge, so they aren't transition levels. The nearest atoms needn't all be bonded.", "host_band_edges_on_r²SCAN+rVV10's_structure_with_the_mean_potentials_aligned": {"r²SCAN+rVV10": {"valence_band_top_eV": 0.0, "conduction_band_bottom_eV": 1.03}, "HSE06": {"valence_band_top_eV": -0.29, "conduction_band_bottom_eV": 1.14}}, "host_static_permittivity_in_r²SCAN_principal_values": [5.9, 14.9, 14.9], "r²SCAN+rVV10": {"moments_and_shares": "within VASP's atomic spheres", "by_charge": {"0": {"nearest_atoms_Å": {"S": [1.65], "Mo": [2.09, 2.11, 2.12]}, "largest_move_of_a_host_atom_Å": 1.05, "the_cell's_moment_μB": 1, "moment_on_the_guest_μB": 0.02, "highest_filled_orbital": {"eV": -0.22, "percent_on_the_guest": 4}, "lowest_empty_orbital": {"eV": 0.33, "percent_on_the_guest": 2}}, "-1": {"no_atom_moved_in_this_functional": true, "nearest_atoms_Å": {"S": [1.67], "Mo": [2.1, 2.11, 2.11]}, "largest_move_of_a_host_atom_Å": 1.04, "the_cell's_moment_μB": 0, "highest_filled_orbital": {"eV": 0.13, "percent_on_the_guest": 2}, "lowest_empty_orbital": {"eV": 1.16, "percent_on_the_guest": 0}}}}, "HSE06": {"moments_and_shares": "Hirshfeld's and Voronoi's, in our DFT code", "by_charge": {"0": {"no_atom_moved_in_this_functional": true, "nearest_atoms_Å": {"S": [1.63], "Mo": [2.09, 2.11, 2.12]}, "largest_move_of_a_host_atom_Å": 1.05, "the_cell's_moment_μB": 1, "moment_on_the_guest_μB": 0.05, "highest_filled_orbital": {"eV": -0.35, "percent_on_the_guest": 6}, "lowest_empty_orbital": {"eV": 0.8, "percent_on_the_guest": 4}}, "-1": {"nearest_atoms_Å": {"S": [1.65], "Mo": [2.09, 2.1, 2.1]}, "largest_move_of_a_host_atom_Å": 1.04, "the_cell's_moment_μB": 0, "highest_filled_orbital": {"eV": 0.13, "percent_on_the_guest": 5}, "lowest_empty_orbital": {"eV": 1.47, "percent_on_the_guest": 1}}}}, "DD-RSH-CAM": {"moments_and_shares": "Hirshfeld's and Voronoi's, in our DFT code", "by_charge": {"0": {"nearest_atoms_Å": {"S": [1.63], "Mo": [2.08, 2.1, 2.12]}, "largest_move_of_a_host_atom_Å": 1.05, "the_cell's_moment_μB": 1, "moment_on_the_guest_μB": 0.05, "highest_filled_orbital": {"eV": -0.26, "percent_on_the_guest": 6}, "lowest_empty_orbital": {"eV": 0.78, "percent_on_the_guest": 5}}, "-1": {"nearest_atoms_Å": {"S": [1.65], "Mo": [2.09, 2.1, 2.1]}, "largest_move_of_a_host_atom_Å": 1.04, "the_cell's_moment_μB": 0, "highest_filled_orbital": {"eV": 0.14, "percent_on_the_guest": 5}, "lowest_empty_orbital": {"eV": 1.49, "percent_on_the_guest": 1}}}}}, "structure": {"host": {"relaxed_in": "r²SCAN+rVV10", "relaxed_by": "our DFT code", "cell": {"a": 3.175, "c": 18.585}, "sites": [["Mo", "3a", 0, 0, 0], ["S", "3a", 0, 0, 0.2497], ["S", "3a", 0, 0, 0.417]], "starting_structure": "a measured one from the Crystallography Open Database"}, "defect_in_r²SCAN+rVV10": {"supercell_vectors_Å": [[6.351, -3.667, -6.195], [0.0, 7.333, -6.195], [6.351, 3.667, 6.195]], "the_16_nearest_atoms_from_the_guest_by_charge_Å": {"0": [["S", 0.05, 0.05, -1.65], ["Mo", 1.54, 0.86, 1.12], ["Mo", -1.59, 0.85, 1.08], ["Mo", -0.04, -1.84, 1.06], ["S", -0.04, -0.06, 2.7], ["S", 1.51, 2.62, -0.54], ["S", 3.04, -0.04, -0.54], ["S", -1.59, 2.64, -0.55], ["S", -3.12, -0.04, -0.56], ["S", 1.52, -2.74, -0.56], ["S", -1.58, -2.73, -0.57], ["Mo", -0.04, 3.61, 0.99], ["Mo", 3.13, -1.88, 0.99], ["Mo", -3.2, -1.88, 0.98], ["S", 1.57, 2.75, 2.57], ["S", -1.65, 2.73, 2.56]], "-1": [["S", 0.03, 0.02, -1.67], ["Mo", 1.54, 0.89, 1.11], ["Mo", -0.01, -1.81, 1.09], ["Mo", -1.57, 0.89, 1.1], ["S", -0.02, -0.01, 2.71], ["S", 3.05, 0.0, -0.56], ["S", 1.53, 2.64, -0.56], ["S", -1.55, 2.64, -0.57], ["S", -3.07, 0.0, -0.57], ["S", 1.51, -2.67, -0.57], ["S", -1.54, -2.67, -0.57], ["Mo", -0.01, 3.65, 0.97], ["Mo", 3.15, -1.84, 0.97], ["Mo", -3.17, -1.84, 0.97], ["S", 3.21, -0.02, 2.56], ["S", 1.59, 2.79, 2.55]]}}}, "notes": {"on all the methods": ["Charges from +1 to −3 were calculated, in a supercell of 48 atoms whose images lie 9.6 Å apart. There, at one mean-value k-point, away from Γ, VASP relaxed 75 defect structures with PBEsol, and then, with r²SCAN+rVV10, the best at each charge that the defect held. A relaxation stops, often at its first step in the second functional, once it is predicted to gain under 4 meV more in the first or 8 meV in the second (16 after its first step), and that gain is counted. One that runs out of steps may have up to 50 meV left. The size correction (after Kumagai and Oba) uses a static permittivity of 5.9 to 14.9 by axis. That correction takes the crystal as uniform, and served for the search's comparisons of sites, structures and spins in PBEsol and r²SCAN+rVV10, and for relaxation energies. For the formation energies and levels it was then replaced, in each functional and supercell, by a like correction for a Gaussian charge in a stack of dielectric slabs, one for each layer, with 0.7 Å of vacuum between them and the same overall permittivities. That includes a dipole across the nearest gap between layers, whose size was matched to the far atoms' potentials. None of the tests against measurements used the slabs. Of the structures in PBEsol, 36 began from random places, at charges of +1, 0 and −1, and two of these came to no usable end. Where PBEsol left other forms near the best there, the lowest few were relaxed in r²SCAN+rVV10 too. Last, three in PBEsol began from the best structure of a nearby charge. That stage found no clearly lower state that is counted.", "Each layer's mean position in its plane was held, since in a supercell one defect can make whole layers slide, as it couldn't in a large crystal.", "Only its likeliest places and some random ones were calculated, so a lower one may have been missed.", "A guest that takes a host atom's site, and leaves that atom between the others, can count as this defect too, but the search often misses such forms. The values aren't compared with those of the two as separate defects, which may cost less.", "Only the nearest neighbours are listed, so longer bonds may be left out.", "Every value leaves out spin–orbit coupling, which in r²SCAN+rVV10 narrows the host's gap by 0.03 eV (3%).", "The host was relaxed with its symmetry kept. On a coarser k-mesh that both codes took, VASP's gap with the supercell's PAW files differs from our DFT code's in HSE06 by +0.014 eV (+1.0%), and in DD-RSH-CAM by +0.005 eV (+0.4%).", "DD-RSH-CAM's share of exact exchange comes from the electronic permittivity in r²SCAN, and wasn't made self-consistent. Fitted to the screening in the random-phase approximation on r²SCAN's bands, its inverse range is 1.39 Å⁻¹.", "The search can still miss a lower structure. In 91 settled defects of a random sample, twelve further random starting structures at each charge that they held lowered the least energy at some Fermi level by over 0.1 eV in 11, in r²SCAN's first supercell. The median of those falls was 0.4 eV (17% of the gap), and the largest 1.9 eV. Counting unstable charges too, 27 of 424 states fell by over 0.1 eV. This record's values include no such further random structures.", "To scale any error here, 0.1 eV is 7% of this crystal's gap in HSE06. The tests and other runs of ours that the methods' notes cite mostly used earlier builds of the programs."], "on r²SCAN+rVV10": ["Aligned by the mean electrostatic potential, HSE06's valence-band top lies 0.29 eV below r²SCAN+rVV10's, and its conduction-band bottom 0.11 eV above r²SCAN+rVV10's, whose gap is 1.03 eV with the supercell's settings. Unless it is said below, a deep level stays put while those edges move, so its depth changes by that edge's shift.", "With r²SCAN+rVV10, VASP also relaxed the states that are stable or nearly so in a larger supercell, of 96 atoms whose images lie 12.7 Å apart, and corrected them likewise. That changed their energies by −0.03 eV at +1, −0.03 eV at 0 and −0.01 eV at −1. In that cell they and the perfect crystal were last relaxed with four k-points in place of one, which by itself changed their energies by up to 0.02 eV. The results include those changes, while the structures and the relaxation that follows a capture are the first cell's. Any other charge takes the change of the nearest one that was repeated. Counting from the valence-band top, the first cell alone gave (0/−1) at 0.66 eV.", "No positive state was found to be stable in the gap (though the crossing (+1/0) lies only 0.01 eV inside the valence band).", "At a charge of −1, it has 1 S at 1.67 Å, and one S atom has moved 1.0 Å away from it. At a charge of 0, with one unpaired electron and 44% of the atoms' spin on one S, it has 1 S at 1.65 Å, and one S atom has moved 1.1 Å away from it.", "From its element at 0 K, whatever else that would form, it costs 1.03 eV less.", "At a charge of 0 the defect can capture an electron from the conduction-band bottom, which frees 0.76 eV. The atoms then move, by 1.1 amu^½ Å in mass-weighted distance, and give 0.05 eV to phonons, so the emission peaks at 0.71 eV. They relax too little within the cell for the phonons' energy to be told from noise, but by a classical estimate the band is 0.12 eV wide at half its height at 300 K. As it came, that energy is 36 meV, for a Huang–Rhys factor of 1.4, which is only for information. The two states' parabolas cross 2.5 eV up, which is the classical barrier to capture without light. Any error in HSE06's gap passes into these energies. With so little relaxation the barrier can't be told from noise either. In our tests of an earlier version of this method in GaN, emission peaks were 0.15 to 0.9 eV too low, or 4 to 26% of its gap.", "With the Fermi level at the valence-band top, the formation energy is 7.91 eV at a charge of −2 and 10.03 eV at −3. By these runs those charges are never stable, and in a larger cell the defect may not keep them.", "N₂ is taken as no richer than at 1000 K and 1 bar, and all else is at 0 K.", "The chemical potentials rest on energies at 0 K in r²SCAN+rVV10, by our DFT code, of the elements, the host and any competing phases, each relaxed within its symmetry and searched for lower magnetic states in small cells. Those phases were picked from lists of known and predicted crystals by earlier calculations and learned potentials' estimates, so one may have been missed. Unmeasured cells that seem to be only the host with a little of the guest weren't counted."], "on HSE06": ["Our DFT code then relaxed the perfect cell and five of the defect's structures in HSE06, on the same lattice but without dispersion forces. The perfect cell's atoms moved by up to 0.02 Å, which gained 0.12 eV, and the defect's structures were given the same moves beforehand. The valence-band top and the gap of 1.30 eV are HSE06's by our DFT code for the crystal's own cell, whose atoms were relaxed likewise, but on a k-mesh and with its symmetry kept. That narrowed the gap by 0.13 eV.", "At each structure's end our DFT code searched for a lower electronic state, with the net spin free. The atoms were held in that search, so it can miss a state that is lower only once they have moved. For the states that count it found none more than 0.03 eV lower.", "With r²SCAN+rVV10, VASP also relaxed the states that are stable or nearly so in a larger supercell, of 96 atoms whose images lie 12.7 Å apart, and corrected them likewise. That changed their energies by −0.03 eV at +1, −0.03 eV at 0 and −0.01 eV at −1. In that cell they and the perfect crystal were last relaxed with four k-points in place of one, which by itself changed their energies by up to 0.02 eV. HSE06 wasn't run in that cell, and its energies at those charges are given the same changes. Any other charge takes the change of the nearest one that was repeated.", "As the Fermi level rises through the gap, the defect's charge goes from 0 to −1. (0/−1) lies 0.64 eV above the valence-band top and 0.66 eV below the conduction-band bottom. No positive state was found to be stable in the gap (though the crossing (+1/0) lies only 0.15 eV inside the valence band).", "Counting from the valence-band top, the study from r²SCAN+rVV10's energies, in HSE06's gap of 1.43 eV on r²SCAN's structure, has (0/−1) at 0.67 eV.", "At a charge of −1, it has 1 S at 1.65 Å, and one S atom has moved 1.0 Å away from it. At a charge of 0, with one unpaired electron and 49% of the atoms' spin on one S, it has 1 S at 1.63 Å, and one S atom has moved 1.1 Å away from it.", "The defect's own relaxation in HSE06 gained 0.00 eV at +1, 0.00 eV at 0, 0.01 eV at −1, 0.04 eV at −2 and 0.11 eV at −3.", "At a charge of 0 the defect can capture an electron from the conduction-band bottom, which frees 0.66 eV. The atoms then move, by 1.1 amu^½ Å in mass-weighted distance, and give 0.06 eV to phonons, so the emission peaks at 0.60 eV. They relax too little within the cell for the phonons' energy to be told from noise, but by a classical estimate the band is 0.13 eV wide at half its height at 300 K. As it came, that energy is 42 meV, for a Huang–Rhys factor of 1.3, which is only for information. The two states' parabolas cross 1.6 eV up, which is the classical barrier to capture without light. Any error in HSE06's gap passes into these energies. With so little relaxation the barrier can't be told from noise either. This hybrid's light, as it's calculated here, wasn't checked against measurement.", "The search can miss holes that are trapped on separate anions, and the hybrid was given a further start for them only where its notes say so, on one choice of atoms. So a state with several holes may lie lower than any here, by some tenths of an eV or more, which would move or add levels on the valence band's side."], "on DD-RSH-CAM": ["Our DFT code then relaxed the perfect cell and five of the defect's structures in DD-RSH-CAM, on the same lattice but without dispersion forces. The perfect cell's atoms moved by up to 0.02 Å, which gained 0.13 eV, and the defect's structures were given the same moves beforehand. The valence-band top and the gap of 1.32 eV are DD-RSH-CAM's by our DFT code for the crystal's own cell, whose atoms were relaxed likewise, but on a k-mesh and with its symmetry kept. That narrowed the gap by 0.13 eV. DD-RSH-CAM's share of exact exchange falls from 100% at short range to 8% at long range, which is the inverse of the crystal's electronic permittivity, and is half way between at 0.3 Å. Where a band edge is made of d levels whose shell isn't full, DD-RSH-CAM's gap can be far too wide: by 1 to 3 eV in the monoxides from MnO to NiO (Liu et al., 2020, J. Phys.: Condens. Matter 32, 015502). In our tests it is 0.7 eV too wide in TiO₂, whose shell is empty, and in LiCoO₂, whose cobalt has no moment, it is 6.5 eV where HSE06 gives 4.2.", "At each structure's end our DFT code searched for a lower electronic state, with the net spin free. The atoms were held in that search, so it can miss a state that is lower only once they have moved. For the states that count it found none more than 0.03 eV lower.", "With r²SCAN+rVV10, VASP also relaxed the states that are stable or nearly so in a larger supercell, of 96 atoms whose images lie 12.7 Å apart, and corrected them likewise. That changed their energies by −0.03 eV at +1, −0.03 eV at 0 and −0.01 eV at −1. In that cell they and the perfect crystal were last relaxed with four k-points in place of one, which by itself changed their energies by up to 0.02 eV. DD-RSH-CAM wasn't run in that cell, and its energies at those charges are given the same changes. Any other charge takes the change of the nearest one that was repeated.", "As the Fermi level rises through the gap, the defect's charge goes from 0 to −1. (0/−1) lies 0.63 eV above the valence-band top and 0.69 eV below the conduction-band bottom. No positive state was found to be stable in the gap (though the crossing (+1/0) lies only 0.09 eV inside the valence band).", "Counting from the valence-band top, the study from r²SCAN+rVV10's energies, in HSE06's gap of 1.4 eV, has (0/−1) at 0.67 eV. That puts (0/−1) 0.76 eV below HSE06's conduction-band bottom.", "At a charge of −1, it has 1 S at 1.65 Å, and one S atom has moved 1.0 Å away from it. At a charge of 0, with one unpaired electron and 46% of the atoms' spin on one S, it has 1 S at 1.63 Å, and one S atom has moved 1.1 Å away from it.", "The defect's own relaxation in DD-RSH-CAM gained 0.00 eV at +1, 0.01 eV at 0, 0.01 eV at −1, 0.04 eV at −2 and 0.07 eV at −3.", "At a charge of 0 the defect can capture an electron from the conduction-band bottom, which frees 0.69 eV. The atoms then move, by 1.2 amu^½ Å in mass-weighted distance, and give 0.05 eV to phonons, so the emission peaks at 0.64 eV. They relax too little within the cell for the phonons' energy to be told from noise, but by a classical estimate the band is 0.12 eV wide at half its height at 300 K. As it came, that energy is 37 meV, for a Huang–Rhys factor of 1.4, which is only for information. The two states' parabolas cross 1.9 eV up, which is the classical barrier to capture without light. Any error in DD-RSH-CAM's gap passes into these energies. With so little relaxation the barrier can't be told from noise either. This hybrid's light, as it's calculated here, wasn't checked against measurement.", "The search can miss holes that are trapped on separate anions, and the hybrid was given a further start for them only where its notes say so, on one choice of atoms. So a state with several holes may lie lower than any here, by some tenths of an eV or more, which would move or add levels on the valence band's side."]}, "run_times": ["HSE06 single point, with a search for lower states, in our DFT code, 2 runs (48 to 49 atoms): 93 to 263 s each on 8 vCPUs (AMD EPYC).", "HSE06 relaxation, with a search for lower states, in our DFT code, 6 runs (48 to 49 atoms): 537 to 1,217 s each on 8 vCPUs (AMD EPYC, Intel Xeon).", "HSE06 band edges of the host in our DFT code, 2 runs (3 atoms): 21 to 26 s each on 16 vCPUs (Intel Xeon).", "HSE06 relaxation of the host's own cell in our DFT code (3 atoms): 12 s on 8 vCPUs (AMD EPYC).", "DD-RSH-CAM single point, with a search for lower states, in our DFT code, 2 runs (48 to 49 atoms): 106 to 337 s each on 8 vCPUs (AMD EPYC).", "DD-RSH-CAM relaxation, with a search for lower states, in our DFT code, 6 runs (48 to 49 atoms): 166 to 1,790 s each on 8 vCPUs (AMD EPYC, Intel Xeon).", "DD-RSH-CAM band edges of the host in our DFT code, 2 runs (3 atoms): 18 to 34 s each on 16 vCPUs (AMD EPYC, Intel Xeon).", "DD-RSH-CAM relaxation of the host's own cell in our DFT code (3 atoms): 15 s on 8 vCPUs (Intel Xeon).", "HSE06 single point of a reference in our DFT code (2 atoms): 8 s on 8 vCPUs (AMD EPYC).", "r²SCAN+rVV10 single point, with a search for lower states, in our DFT code, 3 runs (48 to 49 atoms): 51 to 170 s each on 8 vCPUs (AMD EPYC, Intel Xeon).", "r²SCAN+rVV10 single point of a reference in our DFT code (2 atoms): 3 s on 8 vCPUs (AMD EPYC).", "G₀W₀ of the host in our DFT code (3 atoms): 39 s on 16 vCPUs (Intel Xeon).", "G₀W₀ of a doped supercell in our DFT code (49 atoms): 35 s on 16 vCPUs (AMD EPYC)."]}